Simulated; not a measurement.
{"formula": "Rb2AgLuF6", "space_group": "Fm-3m", "property": "refractive index and optical absorption", "method": {"name": "r²SCAN by independent particles, moved to HSE06's gap, without excitons, local fields, phonons or spin–orbit coupling", "program": "dft", "known_error": "In our tests on 54 crystals with direct gaps over 1.2 eV, it missed the refractive index measured below the gap by 3% on average, while Abbe numbers were about a quarter too high, and absorption near the edge was often only half the measured."}, "notes": ["r²SCAN puts lutetium's filled 4f level too high, so it may form the valence top here or mix into it, where a real crystal's doesn't.", "The onsets rest on HSE06's gap, which is too narrow in such halides, and leave out excitons, which lower a real edge and so take back part of that error. In our tests on five, that gap lay from 1.5 eV under the measured edge of absorption to 0.3 above it.", "The remaining notes are on the crystal's structure and ground state.", "r²SCAN puts Cu's and Ag's filled d levels too high, so such a compound's gap is typically 1 to 2 eV too narrow, and can close."], "caution": "Some of these results are doubtful; see the notes after them.", "structure": {"cell": {"a": 9.03}, "sites": [["Rb", "8c", 0.25, 0.25, 0.25], ["Ag", "4a", 0, 0, 0], ["Lu", "4b", 0.5, 0.5, 0.5], ["F", "24e", 0.2658, 0, 0]], "relaxed_in": "r²SCAN", "starting_structure": "a guess, made by putting other elements into another crystal's structure, and relaxing or resizing it with learned potentials"}, "values": {"refractive_index_at_long_wavelengths": 1.49, "electronic_permittivity": 2.22, "refractive_index_at_589_nm": 1.5, "abbe_number": 78, "onset_of_direct_absorption_at_1_per_μm_eV": 5.66, "onset_above_band_gap_eV": 0.93, "onset_of_direct_absorption_at_10_per_μm_eV": 7.68, "direct_absorption_at_589_nm_per_μm": 0, "efficiency_of_an_ideal_solar_cell_0.5_μm_thick_by_direct_absorption_percent": 0.0}, "ground_state": {"method": "r²SCAN", "program": "dft", "energy_above_hull_meV_per_atom": 33, "magnetic_order": "none"}, "notes_on_the_results": {"notes": ["Every transition is moved up by 1.45 eV, which makes the least direct gap 5.01 eV, as in HSE06. The band gap in HSE06 is 4.73 eV, and without phonons nothing is absorbed between the two.", "The transition across r²SCAN's least direct gap, at Γ, is forbidden or nearly so: its Kane energy 2|p|²/m is under 0.01 eV. No transition at that point up to 3.0 eV higher has a mean Kane energy of 1 eV.", "Direct absorption that is under 1 per μm, but can still matter in a thick piece, begins at the least direct gap of 5.01 eV.", "Up to 12 eV, the mean ε₂, smoothed by 0.1 eV, has peaks of 0.48 at 7.8 eV, 1.4 at 9.3 eV and 2.2 at 10.5 eV.", "Spin–orbit coupling, which is left out, narrows the band gap by 0.07 eV, and may move the onsets by as much."]}, "run_times": {"this_property": ["HSE06 single point with band energies (10 atoms, 3×3×3 k-mesh, bands at 3 k-points): 6 s on 16 vCPUs (Intel Xeon).", "r²SCAN single point with independent-particle optics (10 atoms, 5×5×5 k-mesh, 94 bands, k·p interpolation between the k-points): 32 s on 4 vCPUs (Intel Xeon).", "r²SCAN single point with independent-particle optics (10 atoms, 5×5×5 k-mesh, 1 k-point for the optics, 26 empty bands): 14 s on 4 vCPUs (Intel Xeon).", "Together these used 4.7 vCPU-minutes."]}}